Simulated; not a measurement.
{"material": "amorphous Ge₂₅Sb₂₄Se₃₃Te₁₈", "family": "selector and phase-change alloys", "design": {"base": "Se", "second": "Ge", "second_percent": 25, "third": "Sb", "third_percent": 24, "fourth": "Te", "fourth_percent": 18}, "nominal_atomic_percent": {"Ge": 25.0, "Sb": 24.0, "Se": 33.0, "Te": 18.0}, "method": "A learned potential (a NEP) cooled 6 melts of about 100 atoms (starting temperature 1200 K) at 0.7 K/ps, under 0.3 GPa, and another, PET-MAD, annealed them. r²SCAN+rVV10 then relaxed each glass's atoms and volume at 0 K. The melts were cooled under a load, which was chosen to bring six trial glasses near their measured densities. So fast a quench leaves more disorder than a real glass has, and the composition may really crystallise or unmix. The cells were relaxed in r²SCAN+rVV10 at one k-point, without spin, first by VASP and then more tightly by our DFT code, which moved a cell's atoms by up to 1.00 Å. The density, the neighbours, the spectrum and HSE06's levels are our DFT code's, of the cells as it left them. The moduli, the formation energy and any dielectric constant are VASP's, of the cells as VASP had left them. A cell counts as relaxed if no force is over 0.15 eV/Å. A learned potential proposes how the ions follow a strain or a field, and directions in which it slides are pinned. That can leave one cell's modulus a fifth too high. The moduli are Voigt's averages, an upper bound. Neighbours are counted within 0.4 Å of the sum of their covalent radii but not across four-membered rings, and their means are over the atoms. The mean bond length averages each kind of bond's median. The formation energy is from the elements' crystals and molecules, whose runs had their own cutoff and k-meshes, with no correction. The electrons' responses are plain r²SCAN's. The spectrum is our DFT code's, of independent electrons on a 2×2×2 mesh, with the empty bands raised by HSE06's shift. Tauc's line is fitted where α is 100,000 to 400,000 per cm. The index is at 1550 nm, from that spectrum alone. The index leaves out the defects' absorption, below the Tauc gap or under 0.25 eV in r²SCAN. From that cut up to the foot of the range of Tauc's fit, or to 0.2 eV above the cut if that is higher, ε₂ is capped by a curve of Tauc's form, (1 − cut/E)², which is scaled to meet the spectrum there, so that ε₂ falls to zero with no step. That shape is a choice. The index's standard error holds the cut and the cap still. A nearly gapless cell's index can be a fifth from the others'. In plain r²SCAN the mean gap of the cells is 0.64 eV at Γ, but 0.50 eV on the spectrum's mesh, so a gap at Γ can overstate a cell's band gap.", "check_against_measurements": {"summary": "Against measurements on chalcogenide films and glasses, this method's mean error, and its root-mean-square error in a change, were: density 3% low and 4% (32 cases, and 1 with no value); Young's modulus 14% low and 20% (32 cases); index 7% high and 11% (18 cases); dielectric constant κ 4% high and 24% (8 cases, and 2 with no value); Tauc gap 22% low and 29% (27 cases). Over amorphous materials of all sorts, they were 1% high and 2% for 50 bond lengths, and 1% high and 13% for 53 coordination numbers. Between like materials the Tauc gap did no better than predicting no change. There were too few cases to judge dielectric constant κ. No formation energy or thermal conductivity was compared. The check didn't have the cap on the spectrum, or our DFT code's relaxation, spectra and levels, so the errors with those are untested.", "properties": {"density": {"bar": "met", "least_change_taken_as_resolved": "10%"}, "Young's modulus": {"bar": "missed, with an error in a change of 20%, against a bar of 13% and 44% for predicting no change", "least_change_taken_as_resolved": "22%"}, "refractive index": {"bar": "missed, with an error in a change of 11%, against a bar of 3.5% and 22% for predicting no change", "least_change_taken_as_resolved": "13%"}, "mean bond length": {"bar": "missed, with an error in a change of 2.7% among films, against a bar of 2% and 22% for predicting no change", "least_change_taken_as_resolved": "4%"}, "mean coordination number": {"bar": "missed, with an error in a change of 13% (15% among films), against a bar of 10% and 69% for predicting no change", "least_change_taken_as_resolved": "17%"}}, "failed": {"Tauc gap, between like materials": "an error in a change of 29%, against a bar of 9% and 24% for predicting no change"}}, "density_g_per_cm3": {"mean": 5.272, "standard_error": 0.042, "cells": 6}, "youngs_modulus_gpa": null, "refractive_index": {"mean": 3.975, "standard_error": 0.073, "cells": 6}, "static_dielectric_constant": {"mean": 30.753, "standard_error": 0.965, "cells": 2}, "tauc_gap_ev": {"mean": 0.758, "standard_error": 0.053, "cells": 6}, "mean_coordination": {"mean": 2.79, "standard_error": 0.017, "cells": 6}, "mean_bond_length_angstrom": {"mean": 2.643, "standard_error": 0.005, "cells": 6}, "formation_energy_ev_per_atom": {"mean": -0.069, "standard_error": 0.004, "cells": 6}, "reuss_lower_bound_on_youngs_modulus_gpa": null, "neighbours": {"Ge": {"Ge": {"number": 0.453, "median_distance_angstrom": 2.528}, "Sb": {"number": 0.32, "median_distance_angstrom": 2.713}, "Se": {"number": 1.88, "median_distance_angstrom": 2.47}, "Te": {"number": 0.867, "median_distance_angstrom": 2.687}}, "Sb": {"Ge": {"number": 0.333, "median_distance_angstrom": 2.713}, "Sb": {"number": 0.833, "median_distance_angstrom": 2.907}, "Se": {"number": 1.16, "median_distance_angstrom": 2.652}, "Te": {"number": 0.799, "median_distance_angstrom": 2.873}}, "Se": {"Ge": {"number": 1.424, "median_distance_angstrom": 2.47}, "Sb": {"number": 0.843, "median_distance_angstrom": 2.652}}, "Te": {"Ge": {"number": 1.204, "median_distance_angstrom": 2.687}, "Sb": {"number": 1.065, "median_distance_angstrom": 2.873}}}, "spectrum": {"note": "Near and below the gap it includes the defect states that so fast a quench leaves. There one cell's transition can dominate, and so coarse a mesh can exaggerate it.", "photon_energy_ev": [0.3, 0.8, 1.3, 1.8, 2.3, 2.8, 3.3, 3.8], "epsilon_2": [0.0, 1.714, 5.422, 9.327, 12.718, 14.567, 15.2, 14.253]}, "each_cells_hse06_gap_between_levels_at_gamma_ev": [0.769, 0.984, 0.859, 0.854, 0.868, 1.095], "hse06_shift_of_the_spectrum_ev": 0.302, "each_cells_refractive_index": [4.226, 3.8, 4.138, 3.941, 3.931, 3.793], "notes_on_the_results": {"why_null": "Values of youngs_modulus_gpa and reuss_lower_bound_on_youngs_modulus_gpa that aren't known to be sound are left out.", "remarks": ["Cell 1 gave no response to a field. As VASP had left it, its gap in r²SCAN is under 0.25 eV, which is too narrow for a finite field.", "Cell 4 gave no response to a field. The electrons didn't reach self-consistency.", "HSE06's highest filled and lowest empty levels at Γ may be a defect's.", "HSE06's shift is how much further apart it puts the six levels on each side of the gap, on average, than r²SCAN does.", "Tauc's line is fitted to the cells' mean r²SCAN spectrum of independent electrons, raised by HSE06's shift, where α is 100,000 to 400,000 cm⁻¹.", "The cells that have a spectrum have a mean density of 5.272 g/cm³.", "These cells' mean spectrum absorbs at the index's wavelength (α is about 20,000 cm⁻¹, before any cap), so that figure is the real part.", "The index depends on the place and the shape of its cut. With a linear ramp from 0.2 eV below the cut to 0.2 eV above it, in place of the cap, it would be 4.055."]}, "run_times": ["melt and quench on a learned NEP in LAMMPS, and an anneal on PET-MAD-S 1.6, 6 runs (100 atoms): 891 to 1,167 s each on 4 vCPUs (AMD EPYC).", "r²SCAN+rVV10 relaxation in our DFT code, 6 runs (100 atoms): 82 to 282 s each on 8 vCPUs (AMD EPYC).", "r²SCAN optical spectrum and HSE06 levels in our DFT code, 6 runs (100 atoms): 105 to 164 s each on 16 vCPUs (AMD EPYC)."]}